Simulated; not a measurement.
{"property": "capture of carriers at a defect's level", "host": "monoclinic ZrO₂", "formula": "ZrO2", "space_group": "P2_1/c", "defect": "Te on a site of O", "symbol": "Te_O", "level": "(+3/+2)", "lies_on": "site 1 of O's 2 kinds (4 Zr at a mean 2.21 Å in the crystal)", "method": "Every value is calculated by DFT, and not measured, in our plane-wave PAW DFT code. Each is under its method's name: the screened hybrid HSE06; DD-r²SCAN, which is r²SCAN with a share of 1/ε∞ = 0.206 of unscreened exact exchange; the middle-range hybrid HISS; or plain r²SCAN, whose gap is too narrow. The cell has 144 sites, on r²SCAN's lattice, with one mean-value k-point and smooth cutoffs centred on 510 eV (HSE06 and HISS) and 540 eV (DD-r²SCAN and r²SCAN). Each charge's start came from a search of many sites, shapes and spins in r²SCAN and HSE06. HSE06 relaxed those starts. To find two states that a downhill path joins, one charge's structure is then given the other charge and relaxed. Each method relaxed both states at those spins, and followed each along the line through the minima, with closed shells kept unpolarised. Lower electronic states were searched for at both minima's structures, and not at the other points. The points take a looser SCF tolerance than the default, which moved a test's energy by under 0.2 meV. Where the carrier leaves its orbital on the defect, the difference of the two curves is extended as a straight line. Levels have Kumagai and Oba's correction (Phys. Rev. B 89, 195205), and count from that method's own band edges. The ions beyond the cell are added, as a second vibration that a point charge displaces, to the relaxation energies, Huang–Rhys factors, light, barriers and cross-sections. Cross-sections follow Alkauskas, Yan and Van de Walle (Phys. Rev. B 90, 075202), on each method's anharmonic curves. All take HSE06's electron–phonon coupling with the bands within 26 meV of the edge, uncorrected for the cell's charge, and a point charge's Sommerfeld factor at HSE06's harmonic mean mass. That analysis is by our own code. There is no spin–orbit coupling, dispersion term, vibrational entropy or narrowing of the gap by vibrations.", "lab_check": {"result": "This kind missed most of the marks that were set before it was compared with measurements. Only its levels passed. The figures are HSE06's, mostly for Si, Ge and GaN, and no gate oxide or silicon nitride was checked.", "levels": "Passed in HSE06 and DD-r²SCAN, and missed in the other two. 55 of 57 were found, and missed by 0.13 eV on average (10% of the gap), and by up to 0.67. DD-r²SCAN's missed by 0.13, HISS's by 0.18 and r²SCAN's by 0.28. Differences within a host missed by 0.14 eV, which is 90% of their mean size, though those over 0.2 eV had the right sign in 93% of pairs. The only three in oxides (Ga₂O₃ and ZnO) were all about 0.4 eV too shallow (34 to 71% of their depth). HSE06's gaps of GaN and AlN are 8% too narrow, and the other hybrids' 5 to 16% too wide. Oxides' gaps may be further off.", "relaxation_energies": "Missed. 20 were too large by 0.17 eV on average (53% of the measured mean), as an offset and not a factor, and the other hybrids' were larger still. In GaN about 0.07 eV of that comes from how the measured ones are defined. Changes within a host were good to 28%, and those over 0.1 eV had the right sign in 96% of pairs. Ten phonon energies were 37% too low, largely as they leave out the ions beyond the cell.", "light": "Missed. All 16 energies were too low, by 0.45 eV on average (17%; DD-r²SCAN's missed by 12% and HISS's by 11%) and by up to 1.3 in ZnO, though changes over 0.2 eV within a host all had the right sign. Ten widths in GaN were within 11% on average, but their order was unreliable.", "cross_sections": "Missed badly. 30 of 44 got a value. The 16 that release under three times their relaxation energy were off by a median factor of 10, and by up to 10⁵. The other 14 were off by a median factor of about 6,000, and by up to 10¹⁰ or more, nearly all too low, as were all 7 at attractive centres.", "barriers": "Missed. The cross-sections' own had a value for only 11, which missed by 0.02 eV on average, or as much as their size. Of the 16 classical barriers on the curves, 8 were under 0.1 eV, and the rest were 0.12 to 2.3 eV. So a high barrier or a small cross-section here doesn't show that the real capture is slow."}, "known_error": "A random sample, of 69 levels of 25 defects, was repeated in HSE06 in a cell about twice as large, at one k-point. In gaps over 2 eV the levels moved by 0.3% of the gap on average, the relaxation energies by 1.5% of their mean and the barriers by 5% of theirs. In narrower gaps those were 1.3%, 7% and 27%, the last mostly in a few cases. Cross-sections typically moved under twofold, but at worst by over 10⁵ (in Ge). By the later, fuller set of those repeats, about one in nine distances between the minima, and one in seven Huang–Rhys factors, moved by 10% or more. Searching 26 crossings in all coordinates changed their barriers by about 20% of their mean, and lowered 5 by over 0.1 eV. In a small cell, VASP's HSE06 repeated 172 sums of the two relaxation energies to 0.3% of their mean in the wider gaps, and to 0.5% in the narrower. In one more it ended in another electronic state, and was 55% higher. A barrier that rests on an extended curve is rough. Searching 47 defects again, with three times the random moves, found a state that was over 0.1 eV lower at 5 of their 154 stable charges (3%), all in oxides.", "definitions": "Q is the mass-weighted distance along the straight line from the higher charge's minimum (x = 0) to the lower's (x = 1). A charge's relaxation energy is its energy at the other's structure above its own minimum. Its phonon energy is from the cell's curvature along Q about that minimum, and its Huang–Rhys factor counts the phonons in its relaxation. A barrier on the curves is the least classical energy at which the two states meet, with the carrier at its band's edge. Tunnelling or a crossing off the line can make a real activation energy far lower, and a repulsive centre's field adds to it. Marcus's is (released − λ)²/4λ, for the mean relaxation energy λ, where the two are within twofold. A capture is inverted if it releases more than the final charge's relaxation energy. Light's energies are vertical ones, between the level and that band's edge. They're given where they lie in the gap and both charges keep the carrier on the defect, and don't show that it glows. A width is at half height, for a Gaussian. It takes one vibration along the line for all those in the cell, and so is narrower than they would give wherever soft and stiff ones both take part. A cross-section is for direct capture by many phonons alone, into one final structure, and is the coefficient over √(3kT/m), with the density-of-states mass. It leaves out capture through excited or hydrogen-like states, other vibrations, Auger capture and light, so a real one can be far larger. The carrier is taken to be in its band, though many oxides trap holes by themselves. A host's atom between the sites, with an empty site beside it, has sometimes just swung aside by about 1 Å, with its bonds whole. A small v is a vacancy.", "notes_with_values_in_HSE06_unless_they_name_another_method": ["In this host HSE06 traps a hole with no defect, about 0.18 eV from its band's edge. So a defect binds one only by as much as its level is deeper than that.", "Some of these results are doubtful; see the notes after them."], "band_gap_eV": {"HSE06": 5.29, "DD-r²SCAN": 6.01, "HISS": 6.14, "r²SCAN": 4.15}, "level_above_valence_band_eV": {"HSE06": 2.45, "DD-r²SCAN": 2.81, "HISS": 2.97, "r²SCAN": 1.74}, "distance_between_the_minima_u½Å": {"HSE06": 3.31, "DD-r²SCAN": 3.33, "HISS": 3.36, "r²SCAN": 3.16}, "longest_move_of_an_atom_Å": {"HSE06": 0.26, "DD-r²SCAN": 0.27, "HISS": 0.27, "r²SCAN": 0.26}, "part_of_each_relaxation_energy_from_ions_beyond_the_cell_eV": 0.27, "states": [{"charge": 3, "net_spin_μB": 1, "structure_in_HSE06": "One Zr lies between the sites, with 6 O at 1.99 to 2.27 Å and 1 Te at 2.75 Å. One Te lies between the sites, with 2 O at 1.93 to 2.26 Å and 5 Zr at 2.75 to 3.30 Å. A 7-fold site of Zr is empty, 1.55 Å from the Zr and 1.34 Å from the Te. A 4-fold site of O is empty, 3.42 Å from the Zr and 1.18 Å from the Te. The two empty sites are 2.27 Å apart. Those two atoms are 2.75 Å apart.", "relaxation_energy_eV": {"HSE06": 1.14, "DD-r²SCAN": 1.18, "HISS": 1.24, "r²SCAN": 1.05}, "phonon_energy_meV": {"HSE06": 28, "DD-r²SCAN": 28, "HISS": 29, "r²SCAN": 27}, "Huang_Rhys_factor": {"HSE06": 35.0, "DD-r²SCAN": 35.0, "HISS": 37.0, "r²SCAN": 32.0}}, {"charge": 2, "net_spin_μB": 0, "structure_in_HSE06": "One Zr lies between the sites, with 6 O at 2.00 to 2.28 Å and 1 Te at 2.76 Å. One Te lies between the sites, with 1 O at 1.96 Å and 5 Zr at 2.75 to 3.29 Å. A 7-fold site of Zr is empty, 1.49 Å from the Zr and 1.48 Å from the Te. A 4-fold site of O is empty, 3.36 Å from the Zr and 1.00 Å from the Te. The two empty sites are 2.27 Å apart. Those two atoms are 2.76 Å apart.", "relaxation_energy_eV": {"HSE06": 1.3, "DD-r²SCAN": 1.36, "HISS": 1.43, "r²SCAN": 1.2}, "phonon_energy_meV": {"HSE06": 28, "DD-r²SCAN": 28, "HISS": 29, "r²SCAN": 28}, "Huang_Rhys_factor": {"HSE06": 40.0, "DD-r²SCAN": 42.0, "HISS": 44.0, "r²SCAN": 37.0}}], "electron_capture": {"reaction": "Te_O(+3) + e⁻ → Te_O(+2)", "centre": "attractive", "energy_released_eV": {"HSE06": 2.84, "DD-r²SCAN": 3.2, "HISS": 3.16, "r²SCAN": 2.42}, "barrier_rests_on_an_extended_curve_in": "HSE06 and r²SCAN", "Marcus's_barrier_eV": {"HSE06": 0.53, "DD-r²SCAN": 0.74, "HISS": 0.63, "r²SCAN": 0.37}, "emitted_light_eV": {"HSE06": 1.54, "DD-r²SCAN": 1.84, "HISS": 1.73, "r²SCAN": 1.21}, "its_width_at_0_K_eV": {"HSE06": 0.54, "DD-r²SCAN": 0.55, "HISS": 0.57, "r²SCAN": 0.52}, "absorbed_light_that_frees_the_carrier_eV": {"HSE06": 3.98, "DD-r²SCAN": 4.38, "HISS": 4.4, "r²SCAN": 3.47}, "doubts_on_the_cross_section": "An attractive centre often captures much faster through its hydrogen-like states.", "direct_multiphonon_cross_section_at_300_K_cm²": {"HSE06": 4.5e-19, "DD-r²SCAN": 5.7e-21, "HISS": 6.1e-20, "r²SCAN": 1.9e-17}, "its_range_among_the_hybrids_in_decades": 1.9, "in_HSE06": {"coupling_eV_per_u½Å": 0.0073, "coupling_taken_at": "Te_O(+2)", "Sommerfeld_factor_at_300_K": 29.0, "coefficient_at_300_K_cm³_per_s": 3e-12, "cross_section_cm²": {"150 K": 7.5e-20, "450 K": 2.7e-18}, "its_activation_energy_near_300_K_eV": 0.1}}, "hole_capture": {"reaction": "Te_O(+2) + h⁺ → Te_O(+3)", "centre": "repulsive", "energy_released_eV": {"HSE06": 2.45, "DD-r²SCAN": 2.81, "HISS": 2.97, "r²SCAN": 1.74}, "Marcus's_barrier_eV": {"HSE06": 0.31, "DD-r²SCAN": 0.47, "HISS": 0.5, "r²SCAN": 0.08}, "emitted_light_eV": {"HSE06": 1.31, "DD-r²SCAN": 1.63, "HISS": 1.73, "r²SCAN": 0.69}, "its_width_at_0_K_eV": {"HSE06": 0.48, "DD-r²SCAN": 0.49, "HISS": 0.5, "r²SCAN": 0.47}, "absorbed_light_that_frees_the_carrier_eV": {"HSE06": 3.75, "DD-r²SCAN": 4.17, "HISS": 4.4, "r²SCAN": 2.94}, "doubts_on_the_cross_section": "A point charge overstates the repulsion of so heavy or weakly screened a carrier.", "direct_multiphonon_cross_section_at_300_K_cm²": {"HSE06": "under 1e-24", "DD-r²SCAN": "under 1e-24", "HISS": "under 1e-24", "r²SCAN": 1.6e-22}, "in_HSE06": {"coupling_eV_per_u½Å": 0.002, "coupling_taken_at": "Te_O(+3)", "Sommerfeld_factor_at_300_K": 2.9e-05}}, "agreement_between_methods": {"the_level_lies": {"in the gap's lower half": "HSE06, DD-r²SCAN, HISS and r²SCAN"}, "the_lower_barrier_on_the_curves_is": {"neither, within 0.05 eV or both too high": "HSE06", "the electron's": "DD-r²SCAN and HISS", "the hole's": "r²SCAN"}, "the_electron's_capture_is": {"inverted": "HSE06, DD-r²SCAN, HISS and r²SCAN"}, "the_hole's_capture_is": {"inverted": "HSE06, DD-r²SCAN, HISS and r²SCAN"}, "range_of_λ_among_the_hybrids_as_percent_of_its_mean": 9}, "atoms_in_HSE06": {"orbital_that_takes_the_carrier": "By Löwdin's projections at x = 0.5 and one k-point, which can make like atoms differ, it has 44% on Te1 (mostly p), 16% on O7 (mostly p), 9% on Zr4 (mostly d) and 7% on Zr2 (mostly d), and 2% on the half of the atoms that is furthest from the defect.", "bonds_and_near_distances_that_change_most_Å_from_+3_to_+2": ["Te1–O7 2.26 → 2.70", "Zr2–Te1 3.040 → 2.844", "Zr6–Te1 3.898 → 4.083", "Zr5–Te1 3.271 → 3.384", "O7–Zr6 2.116 → 2.011", "Zr3–Te1 3.301 → 3.214", "O7–Zr4 2.378 → 2.303"], "columns": "atom | place at x = 0, in Å from the defect's middle | move to x = 1, in Å | moments at x = 0 and 1, in μB | Bader charges likewise", "nearest_atoms": ["Te1 | -0.30 -0.04 0.85 | 0.02 0.22 0.06 | 0.41 0.00 | 0.72 0.22", "Zr1 | 1.02 -0.34 -1.55 | -0.02 0.00 0.06 | 0.00 0.00 | 2.56 2.56", "O1 | 0.87 -1.14 1.91 | -0.03 0.08 0.02 | 0.00 0.00 | -1.27 -1.27", "O2 | 1.41 -2.21 -0.97 | -0.01 -0.02 0.01 | 0.00 0.00 | -1.31 -1.31", "O3 | 2.12 0.42 -0.01 | 0.11 -0.07 -0.03 | 0.03 0.00 | -1.33 -1.33", "O4 | -0.53 1.03 -1.79 | -0.02 -0.01 -0.03 | 0.00 0.00 | -1.39 -1.39", "O5 | 2.19 1.18 -2.48 | -0.01 -0.01 0.01 | 0.00 0.00 | -1.37 -1.37", "O6 | 1.72 -1.18 -3.41 | -0.01 0.00 0.02 | 0.00 0.00 | -1.37 -1.38", "O7 | -1.55 -1.92 0.95 | -0.18 -0.17 0.07 | 0.20 0.00 | -1.29 -1.33", "O8 | -0.81 -1.59 -2.04 | -0.01 -0.01 0.02 | 0.00 0.00 | -1.38 -1.38", "Zr2 | -0.21 2.52 2.49 | 0.02 0.03 -0.01 | 0.08 0.00 | 2.65 2.61", "O9 | -3.03 0.53 0.19 | -0.09 0.02 -0.04 | 0.02 0.00 | -1.35 -1.35", "O10 | -1.32 3.25 0.73 | -0.03 0.05 -0.01 | 0.01 0.00 | -1.41 -1.41", "Zr3 | -2.18 2.10 -0.83 | -0.02 -0.01 0.00 | 0.01 0.00 | 2.72 2.71", "Zr4 | -2.74 -0.26 2.18 | 0.04 -0.05 -0.05 | 0.09 0.00 | 2.61 2.60", "Zr5 | -0.31 -2.88 2.47 | -0.02 0.04 -0.04 | 0.01 0.00 | 2.75 2.74", "Zr6 | -2.02 -3.19 -0.67 | 0.00 0.01 0.03 | 0.02 0.00 | 2.75 2.74"]}, "curves_in_HSE06": {"columns": "x | Q in u½Å | the cell's energy in eV above its own minimum, of Te_O(+3) | of Te_O(+2). Brackets mark a point that the curve leaves out, as one charge's electrons are changing their state there or before it, and a dash one that wasn't obtained.", "points": ["-1.33 | -4.42 | 2.715 | –", "-1.06 | -3.51 | 1.474 | (4.058)", "-0.74 | -2.44 | 0.634 | (3.014)", "-0.38 | -1.27 | 0.158 | 1.959", "0.00 | 0.00 | 0.000 | 1.033", "0.25 | 0.83 | 0.061 | 0.580", "0.50 | 1.66 | 0.234 | 0.256", "0.75 | 2.48 | 0.509 | 0.063", "1.00 | 3.31 | 0.875 | 0.000", "1.37 | 4.54 | 1.567 | 0.135", "1.78 | 5.91 | 2.529 | 0.592", "2.21 | 7.33 | (3.702) | 1.395", "2.67 | 8.84 | – | 2.602"]}, "host_crystal": {"primitive_cell_Å": ["5.1534 0.0000 -0.0098", "0.0000 5.2249 0.0000", "-0.8617 0.0000 5.2606"], "supercell_matrix": [[-1, -2, -1], [1, -2, 1], [-2, 1, 1]], "nearest_image_Å": 12.5, "means_over_directions_in_r²SCAN": {"optical_permittivity": 4.86, "static_permittivity": 20.1, "mean_longitudinal_optical_phonon_meV": 87}, "masses_of_one_band_and_valley_in_HSE06": {"electron": {"density_of_states": 3.1, "harmonic_mean": 1.4}, "hole": {"density_of_states": 3.3, "harmonic_mean": 2.6}}}, "notes_on_the_results": {"notes_with_values_in_HSE06_unless_they_name_another_method": ["In Te_O(+3), Te has left its site.", "Te_O(+3) is never the lowest charge (a negative U), by at least 0.51 eV: +4 and +2 are equal at 2.56 eV from the valence band's edge, though their lowest states and its own aren't all on one kind of site.", "This Te_O(+2) lies 0.40 eV above the lowest that was found at that charge, which lies on site 2 of O's 2 kinds (3 Zr at a mean 2.09 Å in the crystal). The level between the two charges' lowest states, which needs a change of site, is at 2.05 eV from the valence band's edge."]}, "run_times": ["HSE06 relaxation and search for lower electronic states in our DFT code, 4 runs (144 atoms): 27 to 33 s each on one H200.", "HSE06 in our DFT code: both charges' relaxations, the points of both curves, and the searches for lower electronic states (144 atoms): 190 s on one H200.", "HSE06 relaxation of the perfect supercell, and band edges in the primitive cell, in our DFT code (144 atoms): 16 s on one H200.", "HSE06 electron–phonon couplings with the band edges in our DFT code (144 atoms): 133 s on one H200.", "DD-r²SCAN in our DFT code: both charges' relaxations, the points of both curves, and the searches for lower electronic states (144 atoms): 266 s on one H200.", "DD-r²SCAN relaxation of the perfect supercell, and band edges in the primitive cell, in our DFT code (144 atoms): 24 s on one H200.", "HISS in our DFT code: both charges' relaxations, the points of both curves, and the searches for lower electronic states (144 atoms): 331 s on one H200.", "HISS relaxation of the perfect supercell, and band edges in the primitive cell, in our DFT code (144 atoms): 33 s on one H200.", "r²SCAN in our DFT code: both charges' relaxations, the points of both curves, and the searches for lower electronic states (144 atoms): 768 s on 32 vCPUs (AMD EPYC).", "r²SCAN relaxation of the perfect supercell, and band edges in the primitive cell, in our DFT code (144 atoms): 12 s on 32 vCPUs (AMD EPYC)."]}